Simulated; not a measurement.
{"material": "amorphous SiO₂/largely crystalline HfO₂ with an oxide layer of 75% In and 25% La", "family": "dipole layers between amorphous silica and largely crystalline hafnia", "design": {"dopant": "La", "codopant": "In", "share": 75}, "added_cations_1e14_per_cm2": {"In": 5.44, "La": 1.81}, "method": "Learned potentials made this structure. NEP89 quenched the two films, and PET-MAD relaxed them, and then, with every mass set to 25 u, melted the middle of the stack at 5000 K, held it at 3200 K for 4.5 ps, cooled it to 1400 K in 9 ps and then to 100 K, and relaxed it. r²SCAN at 500 eV (PAW, Γ point, dipole correction) then relaxed it for up to 12 steps, towards 0.12 eV/Å. Atoms tagged 0 stayed where the potentials put them, and those tagged 2 moved as one body. The undoped stacks' and crystalline oxides' values were calculated beforehand in the DFT code, with the same PAW files. A threshold shift is the vacuum step of a blank, which is the same stack with a layer of HfO₂, less this stack's.", "check_against_measurements": "This method missed its check: for six elements, differences between mean shifts were 0.32 V off, where 0.25 was allowed and predicting no change gives 0.44. That supports a large change's direction, and not its size. The other quantities are unchecked. No measured shift was compared for In.", "limits": "There is no silicon channel, gate metal or fixed charge, and the layer was put at the interface by hand. The potentials have no explicit long-range electrostatics. PET-MAD's energies favour large dipoles more than r²SCAN's do, so it probably exaggerates differences between layers. The slab's free faces can set its gap. The melt's height is fixed by an assumed volume for each oxide, which the added thickness mostly repeats.", "note": "This is one small glass. Its step scatters from glass to glass by 0.6 to 1.2 V, depending on the layer, so only the mean of many is a prediction. A state's shares are as the DFT code divides it among the atoms, and another division would give other shares.", "zero_of_the_shifts": "The blank only adds HfO₂ to HfO₂, which should shift nothing, yet its vacuum step lies 0.26 ± 0.05 V from that of the stack with no layer, for an unknown cause. So the zero of these shifts is unsure by about that much, and those from the blank were mostly more negative than the measured ones. This layer's mean shift is negative from the blank and positive from the stack with no layer, so the calculation doesn't show which way it moves a threshold.", "threshold_shift_of_all_cells_V": {"mean": -0.252, "standard_error": 0.069, "cells": 127, "mean_from_the_stack_with_no_layer": 0.016}, "r2SCAN": {"vacuum_step_hafnia_less_silica_eV": -1.946, "slab_gap_eV": 3.146, "highest_filled_state_shares": {"O": 0.94, "Si": 0.0, "Hf": 0.02, "La": 0.01, "In": 0.03}, "lowest_empty_state_shares": {"O": 0.57, "Si": 0.03, "Hf": 0.04, "La": 0.02, "In": 0.35}, "threshold_shift_V": 0.523, "largest_force_left_eV_per_angstrom": 0.089, "dopants": {"In": {"effective_coordination_number": 4.33, "oxygen_bond_angstrom": 2.091, "share_of_its_oxygens_on_Si": 0.44, "share_of_its_oxygens_on_Hf": 0.33}, "La": {"effective_coordination_number": 4.43, "oxygen_bond_angstrom": 2.381, "share_of_its_oxygens_on_Si": 0.36, "share_of_its_oxygens_on_Hf": 0.36}}, "Si_O_Si_bridges": 42, "oxygens_on_one_Si": 12, "O_O_bonds": 0}, "structure_from_the_learned_potentials": {"cell_angstrom": [10.5, 10.5, 29.0], "elements": "O O Si O O O O O O Si Si O Si Si Si O O O Si O O O Si O O O Si Si O O Si O O O Si O Si O O Si O O O O O Si O Si O Si Si O O Si Si Si O O O O O Si O O O O Si Si O O O O Hf Hf O Hf O O Hf O Hf O O Hf Hf O Hf O Hf O O O O O O Hf O O O O O Hf O Hf O O Hf Hf O O Hf O O O O O O O O O Hf O O O O Hf O O Hf Hf Hf O O Hf O Hf Hf O O O O O Hf O O La In O In O O In La In O O O In O O O O In O", "tags": "10000100011111010100010000011110100100011101110110011100100100010010101011121212111122212122221111112211112121212221212212112212111122222222112211111111111111111111", "positions_angstrom": [[5.261, 4.565, 10.067], [2.27, 1.735, 8.28], [4.449, 5.534, 6.083], [8.019, 7.15, 5.09], [8.524, 3.012, 6.315], [1.054, 7.115, 10.6], [5.318, 6.712, 5.342], [0.569, 9.319, 8.53], [6.514, 10.289, 7.58], [2.84, 0.748, 9.462], [0.968, 7.518, 12.195], [3.073, 0.666, 12.777], [10.337, 2.895, 14.971], [1.756, 10.46, 12.115], [6.81, 8.898, 8.398], [9.823, 4.268, 15.629], [5.598, 1.404, 5.717], [8.333, 9.047, 9.039], [6.651, 0.181, 5.982], [6.735, 7.722, 7.288], [9.37, 0.597, 7.734], [8.646, 0.166, 18.11], [8.494, 4.187, 7.427], [1.124, 5.967, 8.206], [9.398, 8.479, 6.781], [2.342, 7.92, 7.059], [1.857, 1.486, 6.692], [9.568, 3.605, 10.121], [4.12, 1.237, 10.363], [1.585, 6.353, 13.099], [9.714, 1.526, 12.336], [7.057, 4.287, 8.128], [3.387, 4.45, 15.534], [2.818, 5.676, 5.989], [5.484, 4.293, 8.472], [1.434, 2.925, 14.768], [4.62, 2.615, 6.215], [8.17, 0.663, 5.546], [8.886, 5.684, 7.011], [5.459, 8.284, 11.1], [1.875, 8.882, 12.348], [5.794, 8.699, 9.579], [1.88, 10.378, 6.461], [4.425, 7.05, 10.949], [9.914, 2.154, 10.858], [1.279, 5.729, 9.813], [4.791, 5.529, 7.678], [2.537, 3.15, 15.943], [6.764, 7.865, 11.929], [1.972, 9.331, 7.694], [1.638, 6.504, 6.739], [8.187, 4.059, 10.763], [9.659, 2.667, 13.489], [4.124, 5.463, 10.905], [9.27, 1.555, 6.411], [6.573, 7.714, 5.668], [2.775, 5.17, 10.107], [0.367, 1.914, 6.134], [4.869, 4.063, 5.483], [4.806, 9.588, 11.786], [4.868, 2.918, 7.817], [9.285, 6.987, 6.129], [3.149, 9.836, 8.686], [8.342, 0.624, 12.503], [9.59, 3.572, 8.455], [6.321, 9.27, 5.196], [4.455, 0.668, 11.885], [9.541, 9.507, 8.037], [1.701, 0.423, 10.564], [3.066, 2.214, 5.895], [0.295, 4.617, 10.416], [0.346, 6.641, 5.737], [6.54, 1.558, 18.314], [8.323, 4.188, 19.721], [5.127, 7.893, 19.093], [3.084, 0.725, 22.373], [6.628, 3.018, 20.027], [8.333, 9.817, 21.894], [4.639, 9.619, 19.822], [6.582, 7.412, 23.907], [10.024, 1.748, 17.997], [7.028, 2.988, 14.458], [4.607, 0.211, 18.156], [8.535, 9.607, 19.831], [10.083, 5.973, 22.384], [3.079, 4.599, 23.858], [8.336, 3.308, 23.48], [7.929, 7.937, 19.011], [4.834, 8.56, 23.478], [4.677, 5.548, 18.264], [1.334, 7.089, 22.092], [4.832, 1.844, 22.087], [4.834, 7.091, 22.089], [3.081, 9.849, 23.841], [8.17, 2.745, 18.07], [6.503, 6.638, 18.158], [10.039, 5.663, 20.254], [3.062, 5.734, 20.296], [4.349, 7.582, 14.491], [1.293, 6.098, 18.329], [10.082, 7.411, 23.907], [3.083, 5.972, 22.384], [10.352, 8.532, 19.529], [4.888, 4.211, 19.775], [2.817, 8.531, 19.844], [10.063, 0.513, 20.276], [6.582, 5.975, 22.381], [1.315, 9.884, 19.814], [10.087, 2.158, 23.9], [2.988, 3.239, 19.811], [8.333, 8.563, 23.479], [4.961, 2.78, 18.218], [8.338, 4.567, 21.901], [1.337, 1.843, 22.082], [1.329, 9.814, 21.894], [3.087, 0.556, 20.237], [6.586, 9.855, 23.85], [6.5, 5.756, 16.351], [4.839, 9.816, 21.895], [10.088, 4.601, 23.858], [9.843, 6.932, 18.341], [3.083, 2.155, 23.907], [7.368, 9.324, 14.394], [6.607, 0.15, 19.994], [4.829, 4.565, 21.901], [4.833, 3.308, 23.482], [1.31, 0.646, 18.242], [6.584, 4.602, 23.852], [3.125, 1.793, 18.335], [3.223, 6.978, 18.551], [1.346, 4.542, 19.702], [1.808, 3.259, 17.472], [8.332, 7.092, 22.09], [10.085, 0.724, 22.374], [6.583, 2.161, 23.903], [1.334, 8.558, 23.478], [6.583, 0.726, 22.375], [3.086, 7.409, 23.91], [10.083, 9.853, 23.849], [8.335, 1.843, 22.087], [7.334, 5.699, 13.763], [6.593, 5.588, 20.129], [1.336, 3.307, 23.48], [1.334, 4.563, 21.899], [9.953, 7.86, 12.574], [4.243, 9.57, 15.945], [8.355, 8.983, 12.541], [4.306, 4.922, 12.418], [6.34, 7.192, 14.72], [0.388, 0.496, 12.765], [3.328, 1.728, 16.237], [7.85, 4.551, 15.507], [6.636, 3.987, 12.369], [7.994, 9.382, 16.475], [6.226, 8.261, 16.689], [8.379, 5.496, 18.18], [6.65, 0.656, 16.376], [3.267, 5.854, 14.072], [9.964, 1.685, 16.02], [2.996, 8.264, 17.079], [5.594, 1.496, 12.643], [9.438, 7.939, 16.728], [6.939, 0.996, 14.251], [10.27, 3.231, 19.415]]}, "structure_after_r2SCAN": {"cell_angstrom": [10.5, 10.5, 29.0], "elements": "O O Si O O O O O O Si Si O Si Si Si O O O Si O O O Si O O O Si Si O O Si O O O Si O Si O O Si O O O O O Si O Si O Si Si O O Si Si Si O O O O O Si O O O O Si Si O O O O Hf Hf O Hf O O Hf O Hf O O Hf Hf O Hf O Hf O O O O O O Hf O O O O O Hf O Hf O O Hf Hf O O Hf O O O O O O O O O Hf O O O O Hf O O Hf Hf Hf O O Hf O Hf Hf O O O O O Hf O O La In O In O O In La In O O O In O O O O In O", "tags": "10000100011111010100010000011110100100011101110110011100100100010010101011121212111122212122221111112211112121212221212212112212111122222222112211111111111111111111", "positions_angstrom": [[5.237, 4.56, 10.062], [2.27, 1.735, 8.28], [4.449, 5.534, 6.083], [8.019, 7.15, 5.09], [8.524, 3.012, 6.315], [1.188, 7.202, 10.544], [5.318, 6.712, 5.342], [0.569, 9.319, 8.53], [6.514, 10.289, 7.58], [2.819, 0.744, 9.448], [0.928, 7.568, 12.128], [3.048, 0.688, 12.758], [10.018, 2.833, 14.714], [1.7, 10.516, 12.112], [6.81, 8.898, 8.398], [9.599, 4.115, 15.575], [5.598, 1.404, 5.717], [8.334, 9.049, 9.054], [6.651, 0.181, 5.982], [6.735, 7.722, 7.288], [9.37, 0.597, 7.734], [8.326, 0.067, 17.735], [8.494, 4.187, 7.427], [1.124, 5.967, 8.206], [9.398, 8.479, 6.781], [2.342, 7.92, 7.059], [1.857, 1.486, 6.692], [9.572, 3.657, 10.09], [4.089, 1.26, 10.327], [1.47, 6.398, 13.062], [9.638, 1.542, 12.12], [7.057, 4.287, 8.128], [2.934, 4.496, 15.458], [2.818, 5.676, 5.989], [5.484, 4.293, 8.472], [1.107, 2.877, 14.459], [4.62, 2.615, 6.215], [8.17, 0.663, 5.546], [8.886, 5.684, 7.011], [5.352, 8.261, 11.062], [1.78, 8.949, 12.424], [5.797, 8.702, 9.58], [1.88, 10.378, 6.461], [4.332, 7.036, 10.85], [10.025, 2.198, 10.705], [1.282, 5.772, 9.811], [4.791, 5.529, 7.678], [2.138, 3.132, 15.681], [6.645, 7.818, 11.923], [1.972, 9.331, 7.694], [1.638, 6.504, 6.739], [8.155, 3.999, 10.704], [9.334, 2.702, 13.227], [4.081, 5.437, 10.889], [9.27, 1.555, 6.411], [6.573, 7.714, 5.668], [2.723, 5.089, 10.126], [0.367, 1.914, 6.134], [4.869, 4.063, 5.483], [4.726, 9.585, 11.737], [4.868, 2.918, 7.817], [9.285, 6.987, 6.129], [3.149, 9.836, 8.686], [8.291, 0.612, 12.139], [9.59, 3.572, 8.455], [6.321, 9.27, 5.196], [4.412, 0.676, 11.828], [9.541, 9.507, 8.037], [1.684, 0.405, 10.546], [3.066, 2.214, 5.895], [0.189, 4.775, 10.428], [0.346, 6.641, 5.737], [6.164, 1.434, 17.917], [7.925, 4.077, 19.324], [4.736, 7.77, 18.65], [2.689, 0.579, 21.959], [6.265, 2.902, 19.649], [7.939, 9.671, 21.48], [4.239, 9.477, 19.391], [6.188, 7.266, 23.493], [9.681, 1.688, 17.614], [6.847, 2.978, 14.445], [4.188, 0.067, 17.745], [8.15, 9.475, 19.427], [9.689, 5.827, 21.97], [2.685, 4.453, 23.444], [7.942, 3.162, 23.066], [7.573, 7.797, 18.608], [4.44, 8.414, 23.064], [4.324, 5.402, 17.881], [0.94, 6.943, 21.678], [4.438, 1.698, 21.673], [4.44, 6.945, 21.675], [2.687, 9.703, 23.427], [7.791, 2.644, 17.663], [6.1, 6.556, 17.708], [9.63, 5.542, 19.837], [2.671, 5.603, 19.878], [4.322, 7.614, 14.028], [0.912, 5.962, 17.925], [9.688, 7.265, 23.493], [2.689, 5.826, 21.97], [9.964, 8.407, 19.144], [4.51, 4.09, 19.383], [2.398, 8.43, 19.231], [9.67, 0.389, 19.879], [6.188, 5.829, 21.967], [0.909, 9.765, 19.41], [9.693, 2.013, 23.486], [2.608, 3.104, 19.441], [7.939, 8.417, 23.065], [4.577, 2.633, 17.88], [7.944, 4.421, 21.487], [0.943, 1.697, 21.668], [0.935, 9.669, 21.48], [2.694, 0.409, 19.844], [6.191, 9.709, 23.436], [6.006, 5.68, 15.913], [4.444, 9.67, 21.481], [9.694, 4.455, 23.444], [9.485, 6.797, 17.968], [2.689, 2.009, 23.493], [7.365, 9.404, 14.092], [6.216, 0.008, 19.57], [4.435, 4.419, 21.487], [4.438, 3.162, 23.068], [0.92, 0.517, 17.845], [6.19, 4.456, 23.438], [2.741, 1.656, 17.979], [2.838, 6.81, 18.042], [0.975, 4.397, 19.279], [1.32, 3.128, 17.195], [7.938, 6.946, 21.676], [9.691, 0.578, 21.96], [6.189, 2.015, 23.489], [0.939, 8.413, 23.064], [6.189, 0.58, 21.961], [2.692, 7.263, 23.496], [9.688, 9.707, 23.435], [7.94, 1.697, 21.673], [7.493, 5.662, 13.653], [6.23, 5.473, 19.724], [0.942, 3.162, 23.066], [0.939, 4.418, 21.485], [9.872, 7.869, 12.329], [4.02, 9.474, 15.462], [8.305, 9.016, 12.234], [4.284, 4.948, 12.414], [6.296, 7.164, 14.268], [0.328, 0.614, 12.708], [2.947, 1.727, 15.931], [7.637, 4.549, 15.512], [6.646, 3.983, 12.329], [7.802, 9.288, 16.135], [6.042, 8.189, 16.276], [7.979, 5.362, 17.704], [6.274, 0.54, 16.062], [3.158, 5.902, 14.019], [9.599, 1.519, 15.618], [2.833, 7.886, 16.424], [5.574, 1.492, 12.539], [9.186, 7.788, 16.349], [6.951, 1.02, 14.073], [9.857, 3.11, 19.088]]}, "run_times": ["melt and quench of 2 cells with the learned potential PET-MAD, 64 runs (164 atoms): 2,007 to 5,425 s each on 4 vCPUs (AMD EPYC, Intel Xeon).", "r²SCAN relaxation, 127 runs (164 atoms): 134 to 1,088 s each on 16 vCPUs (AMD EPYC, Intel Xeon).", "HSE06 single point, 4 runs (164 atoms): 428 to 749 s each on 16 vCPUs (AMD EPYC)."]}